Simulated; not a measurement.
{"material": "A free film of polar orthorhombic (Pca2₁) HfO2 with (101) faces, 8 layers of cations thick, in a 1×2 cell, at its crystal's own lattice, with 3 × (OH⁻ added on the polarisation's positive face and H⁺ added on its negative one) in the cell", "series": ["A free film of polar orthorhombic (Pca2₁) HfO2 with (101) faces, 8 layers of cations thick, in a 1×2 cell, at its crystal's own lattice. What changes is what cancels the polarisation's bound charge.", "A free film of polar orthorhombic (Pca2₁) HfO2 with (101) faces, 8 layers of cations thick, in a 1×2 cell, at its crystal's own lattice, with n × (OH⁻ added on the polarisation's positive face and H⁺ added on its negative one) in the cell. What changes is the number n.", "A free film of a compound in the phase polar orthorhombic (Pca2₁) with (101) faces, 8 layers of cations thick, in a 1×2 cell, at its crystal's own lattice, with 3 × (OH⁻ added on the polarisation's positive face and H⁺ added on its negative one) in the cell. What changes is the compound."], "method": "Plane-wave PAW DFT in VASP 6.6.1, with static nuclei and a 600 eV cutoff, on a neutral periodic film of Hf32O67H6 with 14 Å of vacuum and a dipole correction. It was cut from the crystal's r²SCAN+rVV10 structure (indexed on a cell of 5.225, 5.015 and 5.038 Å at 90.0°, 90.0° and 90.0°), with a face of 5.015 × 14.516 Å at 90.0°. Energies are on a 2×1 k-mesh that is shifted off Γ. Levels are on a 2×1 one with Γ, which can miss a band's edge, and so are HSE06's energies, as differences from r²SCAN+rVV10's. One-shot HSE06 is HSE06's energy and levels on r²SCAN+rVV10's orbitals, without self-consistency. There is no vibrational energy, substrate or electrode. The learned potential PET-MAD, with an electrostatic term of ours, relaxed 1014 arrangements of a face on 1 cut of the crystal, with the inside held, and then 48 whole films. It also relaxed 4 starts made from the forms that like films take at another thickness or strain, in a smaller cell or in a like compound. With steps from PET-MAD, r²SCAN+rVV10 relaxed 6 structures, and this is the lowest that keeps the phase. The others ended +0.01, +0.07, +0.08, +0.09 and +0.48 eV from it. No larger cell was searched, and no other phase unless this film or a like one fell into it. Its cations were cut only as they can be in the face's smallest cell. Every atom was free, with no symmetry. The other functionals' values are single points on that structure and on its crystal's. By our own marks, a film keeps its phase if at most a twentieth of its middle layers' bonds break, as few are new, and as vectors they lie within 0.35 Å of the crystal's on average. A bond that moves by over 1.2 Å counts as broken.", "known_errors": ["We have no measured energy for this sort of ending.", "The crystals' ionisation energies in HSE06, one-shot or self-consistent, against 9 from photoemission on oxides and GaN: 7% off on average (our mark is 10%), and 3 are too large in size; the changes between them are 71% off (mark 50%), and 24 of 27 go the right way. This missed our marks.", "A search with twice the effort, from another seed, found a lower form, by over 0.02 J/m², in 3 of 34 films with an ending or moved ions that keep their phase. The largest gain was 0.09 J/m², or 8% of their mean surface energy.", "The records give the forms so found, but a film with no such start may have missed as much.", "With hydrogen on the faces, the levels depend on which of several nearly tied arrangements is lowest. In 33 of our first 94 watered films with several forms, those within 0.1 eV of each other differed by over 0.5 eV in the vacuum's step, and by up to 1.9 eV, or 30% of an ionisation energy.", "In PBEsol, Quantum ESPRESSO's energies for each area differ from VASP's by 1.1% on average, in 82 of our bare films.", "On average over the 348 of our bare HfO2 films that had both, one-shot HSE06 differs from self-consistent HSE06 by 0.3% in the energy for each area, +0.05 eV (+0.6%) in the ionisation energy and +0.13 eV (+2.5%) in the gap.", "Another code, our DFT code, with its own PAW files, puts the polar, antipolar and tetragonal crystals' r²SCAN+rVV10 energies over the monoclinic's within 2.1 meV per cation of VASP's, and within 3.5%."], "doubts": ["Some of these results are doubtful; see the notes after them."], "thickness_at_the_crystal's_density_nm": 1.45, "r²SCAN+rVV10_phase": "Of the 162 bonds that its middle has as cut, it has broken 0, and it has made 0 new. As vectors they lie 0.17 Å from the crystal's. The coordination there is 6.8. So it keeps its phase.", "energies": {"about": "The film's energy over that of its crystal and the gases, for the area of its two faces, so it's their mean. The cell takes up 3 H2O, as free molecules at 0 K.", "excess_energy_J_per_m2": {"r²SCAN+rVV10": 1.407, "r²SCAN": 1.213, "PBEsol": 1.121, "LDA": 1.242, "one-shot HSE06": 1.159, "spread_as_percent_of_the_main_value": 20}, "the_compound's_usual_phase": "monoclinic (P2₁/c)", "the_film's_energy_over_that_phase's_crystal_and_the_gases_meV_per_cation": {"r²SCAN+rVV10": 444.2, "r²SCAN": 406.1, "PBEsol": 378.3, "LDA": 401.3, "one-shot HSE06": 400.9}, "its_own_crystal's_part_of_that_meV_per_cation": {"r²SCAN+rVV10": 44.8, "r²SCAN": 61.7, "PBEsol": 60.0, "LDA": 48.6, "one-shot HSE06": 71.9}, "energy_of_the_change_from_the_bare_film_eV": {"for": "each pair of charges", "r²SCAN+rVV10": -2.917, "r²SCAN": -2.682, "PBEsol": -2.571, "LDA": -2.92, "one-shot HSE06": -2.339, "methods_agree_on_the_sign": "yes"}}, "r²SCAN+rVV10_stress": {"about": "The film's stress beyond its crystal's, as the mean of its two faces. It's positive where a face would shrink, and x is along the cell's first axis.", "excess_stress_N_per_m": {"xx": 0.73, "yy": 6.16, "xy": -0.37}}, "r²SCAN+rVV10_polarisation": {"the_crystal's_bound_charge_by_formal_charges": "1.82 e on each face of the cell (40 μC/cm²), positive on the bottom", "opposite_charge_of_the_moved_ions_e": 3, "cations'_mean_shift_against_the_anions_along_x_y_and_the_normal_A": {"in_the_crystal": [0.0, -0.199, -0.207], "in_the_film's_middle": [-0.002, -0.249, -0.308]}, "about_that_shift": "The film's is the crystal's, plus the mean change in each middle cation's offset from the centre of the 8 anions that are its nearest in the unstrained crystal.", "that_shift_in_the_middle_along_the_crystal's_as_percent_of_it": 137}, "levels_eV": {"the_top's_vacuum_over_the_bottom's": {"r²SCAN+rVV10": -0.83, "r²SCAN": -0.83, "PBEsol": -0.77, "LDA": -0.78}, "about_the_edges": "Against the vacuum beside each face. The film's own edges are its last filled and first empty levels, wherever in the film they lie. The crystal's edges are those of the bulk, placed by the mean potential at the middle layers' cations, so they leave out surface states and confinement.", "the_film's_own_edges": {"r²SCAN+rVV10": {"top": {"ionisation_energy": 5.43, "electron_affinity": 1.65}, "bottom": {"ionisation_energy": 6.26, "electron_affinity": 2.48}, "gap": 3.78}, "one-shot HSE06": {"top": {"ionisation_energy": 6.16, "electron_affinity": 1.37}, "bottom": {"ionisation_energy": 6.99, "electron_affinity": 2.2}, "gap": 4.79}}, "the_crystal's_edges": {"r²SCAN+rVV10": {"top": {"ionisation_energy": 5.79, "electron_affinity": 0.88}, "bottom": {"ionisation_energy": 6.62, "electron_affinity": 1.71}, "gap": 4.91}, "one-shot HSE06": {"top": {"ionisation_energy": 6.55, "electron_affinity": 0.39}, "bottom": {"ionisation_energy": 7.37, "electron_affinity": 1.22}, "gap": 6.15}}, "change_in_the_crystal's_ionisation_energy_from_the_bare_film_as_the_faces'_mean": {"r²SCAN+rVV10": -0.57, "one-shot HSE06": -0.57, "methods_agree_on_the_sign": "yes"}}, "r²SCAN+rVV10_structure": {"about": "Coordinations are Hoppe's effective ones, with their weighted bond lengths. An anion's charge is Bader's, with its hydrogens'. A face's anions are those down to 1.2 Å under its outer layer of cations.", "space_group_within_0.05_A": "P1", "its_cut_leaves_two_like_faces": false, "the_crystal": {"coordination": 6.8, "bond_A": 2.131, "bader_charge_e": 2.66, "anions": ["8 O on 3 cations at 2.10 Å, -1.32 e", "8 O on 4 cations at 2.17 Å, -1.34 e"]}, "layers_of_cations_from_the_top": {"coordination": [5.0, 6.4, 6.7, 6.7, 6.7, 7.1, 6.8, 5.4], "bond_A": [2.046, 2.123, 2.13, 2.131, 2.135, 2.158, 2.154, 2.098], "bader_charge_e": [2.6, 2.65, 2.66, 2.66, 2.66, 2.66, 2.65, 2.62]}, "spacings_between_them_A": [1.706, 1.852, 1.793, 1.814, 1.799, 1.759, 1.723], "their_changes_from_the_crystal's_percent": [-5.9, 2.1, -1.1, 0.1, -0.8, -3.0, -5.0], "each_face's_anions_and_any_foreign_ones_inside": {"top": ["2 O on 2 cations at 1.99 Å, -1.28 e", "5 O on 3 cations at 2.12 Å, -1.32 e", "1 OH on 1 cation at 1.99 Å, -0.68 e", "2 OH on 2 cations at 2.19 Å, -0.70 e"], "bottom": ["1 O on 2 cations at 2.05 Å, -1.31 e", "5 O on 3 cations at 2.16 Å, -1.31 e", "3 OH on 2 cations at 2.23 Å, -0.70 e"]}, "cell_A": [[5.015, 0.0, 0.0], [0.0, 14.516, 0.0], [0.0, 0.0, 30.4]], "fractional_positions": {"H": "0.9934 0.6240 0.7697; 0.0861 0.9845 0.7187; 0.0947 0.7661 0.7137; 0.9059 0.1387 0.2344; 0.8486 0.6105 0.2342; 0.9382 0.9168 0.2303", "O": "0.9052 0.6586 0.7472; 0.8926 0.9860 0.7179; 0.6445 0.4910 0.7011; 0.5786 0.2331 0.6900; 0.5524 0.7454 0.6866; 0.0620 0.7990 0.6864; 0.0862 0.3041 0.6858; 0.4565 0.9937 0.6835; 0.1000 0.6069 0.6587; 0.0691 0.1127 0.6556; 0.4561 0.3706 0.6289; 0.9169 0.9264 0.6273; 0.5458 0.6183 0.6259; 0.4420 0.8662 0.6257; 0.9320 0.4268 0.6254; 0.5298 0.1212 0.6238; 0.9251 0.7433 0.5986; 0.9230 0.2450 0.5977; 0.5471 0.9936 0.5678; 0.0837 0.5601 0.5675; 0.5505 0.4956 0.5672; 0.4598 0.2520 0.5670; 0.0730 0.0576 0.5670; 0.4606 0.7480 0.5660; 0.0849 0.3764 0.5385; 0.0865 0.8744 0.5384; 0.4526 0.1237 0.5090; 0.9193 0.6925 0.5086; 0.9198 0.1910 0.5081; 0.4553 0.6245 0.5078; 0.5464 0.3796 0.5066; 0.5485 0.8779 0.5054; 0.9088 0.5075 0.4814; 0.9123 0.0061 0.4799; 0.0915 0.3268 0.4515; 0.5443 0.2536 0.4504; 0.0906 0.8258 0.4498; 0.5482 0.7530 0.4476; 0.4485 0.5087 0.4461; 0.4490 0.0095 0.4457; 0.0988 0.6385 0.4230; 0.0824 0.1375 0.4192; 0.9028 0.4666 0.3953; 0.9071 0.9665 0.3924; 0.4594 0.3877 0.3892; 0.4557 0.8874 0.3879; 0.5436 0.1422 0.3875; 0.5639 0.6366 0.3844; 0.8971 0.2789 0.3724; 0.9039 0.7808 0.3687; 0.1137 0.6188 0.3364; 0.5746 0.0247 0.3292; 0.4324 0.2742 0.3287; 0.4547 0.7730 0.3284; 0.1097 0.1083 0.3276; 0.5687 0.5181 0.3232; 0.1057 0.4467 0.3226; 0.1260 0.9324 0.3168; 0.8973 0.2844 0.2897; 0.9110 0.7696 0.2839; 0.5439 0.1479 0.2688; 0.5661 0.9082 0.2688; 0.4217 0.6620 0.2621; 0.8956 0.5734 0.2593; 0.3506 0.3950 0.2494; 0.0981 0.1387 0.2381; 0.1319 0.9178 0.2311", "Hf": "0.7541 0.6207 0.6893; 0.7156 0.1054 0.6823; 0.7092 0.8773 0.6781; 0.7463 0.3660 0.6777; 0.2582 0.2393 0.6342; 0.2801 0.7333 0.6306; 0.2649 0.0010 0.6198; 0.2698 0.5035 0.6184; 0.7345 0.3642 0.5693; 0.7334 0.8621 0.5683; 0.7301 0.1323 0.5610; 0.7321 0.6320 0.5607; 0.2685 0.9923 0.5092; 0.2703 0.4941 0.5085; 0.2710 0.2615 0.5044; 0.2715 0.7605 0.5013; 0.7322 0.1213 0.4505; 0.7330 0.6219 0.4487; 0.7314 0.3915 0.4443; 0.7333 0.8905 0.4412; 0.2712 0.2564 0.3951; 0.2698 0.7517 0.3910; 0.2645 0.5244 0.3810; 0.2690 0.0215 0.3809; 0.7577 0.3882 0.3371; 0.7511 0.8888 0.3321; 0.7411 0.1640 0.3277; 0.7436 0.6612 0.3196; 0.2733 0.5237 0.2759; 0.3053 0.0244 0.2749; 0.2853 0.7985 0.2701; 0.2661 0.2650 0.2689"}}, "notes_on_the_results": {"doubts": ["By formal charges, the crystal's polarisation and any moved ions leave over 11 μC/cm² on each face. So its energy and stress include those of the field and the changed polarisation throughout it, and aren't its faces' own.", "The bare film that its change counts from is only metastable, 0.27 J/m² over one that has left the phase, in r²SCAN+rVV10."]}, "run_times": ["a crystal's r²SCAN+rVV10 relaxation in VASP, with steps from PET-MAD, 6 runs (12 atoms): 264 to 519 s each on 8 vCPUs (AMD EPYC).", "a search of the faces with the learned potential PET-MAD, 5 runs (48 to 105 atoms): 256 to 1,141 s each on 16 vCPUs (AMD EPYC, Intel Xeon).", "a film's r²SCAN+rVV10 relaxation in VASP, with steps from PET-MAD, 7 runs (105 atoms): 797 to 2,258 s each on 32 vCPUs (AMD EPYC, Intel Xeon).", "relaxations with the learned potential PET-MAD, 7 runs (48 to 105 atoms): 41 to 105 s each on 8 vCPUs (AMD EPYC, Intel Xeon).", "a film's single points in VASP, in r²SCAN+rVV10, r²SCAN, PBEsol and the LDA, with Bader's charges by critic2 (105 atoms): 2,745 s on 32 vCPUs (AMD EPYC).", "a film's one-shot HSE06 single point in VASP, after one in r²SCAN+rVV10 (105 atoms): 1,367 s on 32 vCPUs (Intel Xeon).", "a crystal's single points in VASP, in r²SCAN+rVV10, r²SCAN, PBEsol and the LDA, with Bader's charges by critic2, 2 runs (12 to 24 atoms): 176 to 234 s each on 16 vCPUs (AMD EPYC).", "a crystal's one-shot HSE06 single point in VASP, after one in r²SCAN+rVV10 (24 atoms): 243 s on 16 vCPUs (AMD EPYC).", "a crystal's single points in VASP, in r²SCAN+rVV10, r²SCAN, PBEsol and the LDA, with Bader's charges by critic2, 2 runs (12 atoms): 183 to 257 s each on 8 vCPUs (AMD EPYC).", "a crystal's one-shot HSE06 single point in VASP, after one in r²SCAN+rVV10, 3 runs (12 atoms): 124 to 227 s each on 8 vCPUs (AMD EPYC).", "a crystal's r²SCAN+rVV10 relaxation in VASP, with steps from PET-MAD, 3 runs (12 to 24 atoms): 415 to 482 s each on 16 vCPUs (AMD EPYC).", "a film's r²SCAN+rVV10 relaxation in VASP, with steps from PET-MAD, 4 runs (48 atoms): 435 to 1,307 s each on 16 vCPUs (AMD EPYC, Intel Xeon).", "a film's single points in VASP, in r²SCAN+rVV10, r²SCAN, PBEsol and the LDA, with Bader's charges by critic2 (48 atoms): 699 s on 16 vCPUs (AMD EPYC).", "a film's one-shot HSE06 single point in VASP, after one in r²SCAN+rVV10 (48 atoms): 461 s on 16 vCPUs (Intel Xeon).", "a film's HSE06 single point in VASP, after one in r²SCAN+rVV10 (48 atoms): 3,034 s on 32 vCPUs (Intel Xeon).", "a crystal's HSE06 single point in VASP, after one in r²SCAN+rVV10 (12 atoms): 751 s on 32 vCPUs (AMD EPYC).", "a molecule's r²SCAN+rVV10 relaxation in VASP, and its single points in the other functionals (3 atoms): 457 s on 16 vCPUs (AMD EPYC)."]}